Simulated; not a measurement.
{"formula": "Bi2Cu2HfO4S2", "space_group": "I4/mmm", "property": "effective masses", "method": {"name": "r²SCAN without spin–orbit coupling or phonons, as the bare bands' conductivity masses, averaged over each edge's carriers at 300 K", "program": "The DFT code and BoltzTraP2 26.3.1", "known_error": "Without spin–orbit coupling, masses in compounds of Tl, Pb, Bi, Po or At can be far off, and in our tests on two lead chalcogenides were about four times the measured ones or more."}, "notes": ["A carrier's mass is the harmonic mean over directions.", "The distance to the next band is the least at one k-point, among the states within 0.1 eV of the edge.", "Spin–orbit coupling on its heavy atoms can change the masses markedly.", "Coordinates of k are in the reciprocal axes of the conventional cell.", "The remaining notes are on the crystal's structure and ground state.", "r²SCAN binds monovalent Cu in oxides too weakly against divalent Cu and the metal, by about 0.1 eV for each Cu atom in our test against measurement. So it makes Cu₂O unstable against CuO and Cu, though the real one is stable.", "The ground state's two gaps alone don't show whether spin–orbit coupling has inverted the bands.", "r²SCAN puts Cu's and Ag's filled d levels too high, so such a compound's gap is typically 0.8 to 1.5 eV too narrow, and can close.", "With spin–orbit coupling a gap in r²SCAN is usually too narrow, unless the bands are inverted, so it needn't be nearer the real one than the gap without."], "structure": {"cell": {"a": 3.727, "c": 22.893}, "sites": [["Bi", "4e", 0, 0, 0.3881], ["Cu", "4d", 0, 0.5, 0.25], ["Hf", "2a", 0, 0, 0], ["O", "8g", 0, 0.5, 0.054], ["S", "4e", 0, 0, 0.1849]], "relaxed_in": "r²SCAN", "starting_structure": "a calculated one from the Alexandria database"}, "values": {"electron_mass_mₑ": 0.3, "electron_masses_by_direction_mₑ": {"in the ab plane": 0.24, "along c": 0.56}, "electron_density_of_states_mass_mₑ": 0.31, "effective_density_of_conduction_states_at_300_K_per_cm3": 4.3e+18, "conduction_bottom_at": "Γ", "distance_to_the_next_conduction_band_eV": 0.82, "hole_mass_mₑ": 1.0, "hole_masses_by_direction_mₑ": {"in the ab plane": 0.85, "along c": 1.8}, "hole_density_of_states_mass_mₑ": 3.0, "effective_density_of_valence_states_at_300_K_per_cm3": 1.3e+20, "valence_top_at": "near k = (0.17, 0.15, 1)", "distance_to_the_next_valence_band_eV": 0.47}, "ground_state": {"method": "r²SCAN", "program": "dft", "energy_above_hull_meV_per_atom": 50, "magnetic_order": "none"}, "run_times": {"this_property": ["r²SCAN single point with band energies, 2 runs (11 atoms, 144 k-points): 9 s (bands at 1 k-point) and 13 s (bands at 45 k-points) on 4 vCPUs (AMD EPYC).", "r²SCAN single point with band energies, 5 runs (11 atoms, 144 k-points): from 12 s (bands at 170 k-points) to 18 s (bands at 320 k-points) on 16 vCPUs (AMD EPYC), summing to 76 s.", "BoltzTraP2, band interpolation and Boltzmann transport (11 atoms, 3 bands, 616 irreducible k-points): 22 s on 4 vCPUs (AMD EPYC).", "Together these used 23 vCPU-minutes."]}}